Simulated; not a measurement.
{"formula": "Ba3Al2Ge4", "space_group": "C2/m", "property": "relaxed structure and formation energy", "method": {"name": "r²SCAN", "program": "dft", "known_error": "On alloys and other crystals with few anions or none in our tests, it missed measured formation enthalpies by 0.05 eV per atom and volumes by 1.5% on average. Its competing phases and elements may have used any of our builds. Put on one zero, their energies agreed within 0.13 meV per atom in nine of ten, but about one magnetic run in fifty ended in another state."}, "notes": ["A learned potential took the relaxation's first steps, and DFT finished it. No distortion of lower symmetry was looked for, except any that an order of spins or orbitals brings, so the crystal may be unstable against one.", "The hull is built from a list of measured and predicted phases of these elements, in the same method. Most of those were relaxed by a learned potential and then loosely by DFT, which in a few left the potential's cell as it was.", "The states at the Fermi level are averaged over about 0.1 eV.", "A label such as Ba1 counts that element's sites, in the structure's order.", "The formation energy is relative to bcc Ba, fcc Al and diamond Ge."], "structure": {"cell": {"a": 17.578, "b": 4.401, "c": 7.524, "beta": 114.8}, "sites": [["Ba", "2a", 0, 0, 0], ["Ba", "4i", 0.1502, 0, 0.5707], ["Al", "4i", 0.3284, 0, 0.0514], ["Ge", "4i", 0.2037, 0, 0.153], ["Ge", "4i", 0.4854, 0, 0.3302]], "relaxed_in": "r²SCAN", "before_relaxation": {"source": "a calculated one from the Alexandria database", "space_group": "C2/m", "cell": {"a": 17.619, "b": 4.456, "c": 7.533, "beta": 114.35}, "sites": [["Ba", "2a", 0, 0, 0], ["Ba", "4i", 0.1497, 0, 0.5777], ["Al", "4i", 0.3316, 0, 0.0521], ["Ge", "4i", 0.2041, 0, 0.1505], ["Ge", "4i", 0.488, 0, 0.329]]}}, "values": {"formation_energy_eV_per_atom": -0.561, "energy_above_hull_meV_per_atom": 49, "cohesive_energy_eV_per_atom": 3.76, "band_gap_eV": 0.0, "states_at_fermi_level_per_eV_per_atom": 0.52, "unenhanced_sommerfeld_coefficient_mJ_per_K2_per_mol_of_atoms": 1.23, "density_g_per_cm3": 4.75, "volume_Å3_per_atom": 29.36, "magnetic_order": "none", "dimensions_of_bonding": 3, "is_polar": false, "nearest_neighbours_Å": {"Ge–Ge": 2.39, "Al–Ge": 2.61, "Ba–Ge": 3.27}, "neighbours": {"Ba1": "6 Ge (2 at 3.27 and 4 at 3.41 Å), 4 Al at 3.88 Å and 2 Ba at 3.99 Å", "Ba2": "7 Ge at 3.36 to 3.64 Å, 3 Al (2 at 3.49 and 1 at 3.66 Å) and 1 Ba at 3.99 Å [1 more Ge at 4.08 Å]", "Al": "4 Ge (3 at 2.61 and 1 at 2.68 Å), 2 Al at 3.35 Å and 3 Ba (2 at 3.49 and 1 at 3.66 Å)", "Ge1": "3 Al at 2.61 Å and 4 Ba (1 at 3.27, 2 at 3.36 and 1 at 3.64 Å) [1 more Ba at 4.08 Å]", "Ge2": "1 Ge at 2.39 Å, 1 Al at 2.68 Å (Ge–Ge–Al 122°) and 6 Ba (2 at 3.41, 2 at 3.48 and 2 at 3.55 Å)"}, "lowest_mixture_of_other_formulas": [{"formula": "Ba7Al4Ge9", "space_group": "Fmm2", "share_of_atoms": 0.889, "formation_energy_eV_per_atom": -0.619, "structure_is_from": "the Materials Project"}, {"formula": "BaAl2Ge2", "space_group": "Pnma", "share_of_atoms": 0.111, "formation_energy_eV_per_atom": -0.495, "structure_is_from": "the Materials Project"}], "energy_above_that_mixture_meV_per_atom": 44}, "notes_on_the_results": {"notes": ["The crystal lies 49 meV per atom above another structure of this formula, one built by analogy with a form of Sr₃Al₂Ge₄, in space group C2/m too but with its atoms arranged differently. That structure has a formation energy of −0.611 eV per atom and 27.1 Å³ per atom, and is listed with 9 atoms in its primitive cell. On its own mesh of k-points, that structure's gap is zero in r²SCAN.", "No lower state came from starting with parallel or opposed spins."]}, "run_times": {"relaxation_and_ground_state": ["The learned potential PET-MAD, first guess at the structure, which DFT may not use (9 atoms): 12 s on 4 vCPUs (AMD EPYC).", "r²SCAN single point, 3 runs (9 atoms): from 9 s (135 k-points, light settings) to 22 s (128 k-points, light settings) on 4 vCPUs (Intel Xeon), summing to 49 s.", "r²SCAN single point, 8 runs: from 7 s (9 atoms, 135 k-points, spin-polarised, light settings) to 17 s (18 atoms, 64 k-points, spin-polarised, light settings) on 16 vCPUs, summing to 94 s.", "r²SCAN relaxation (9 atoms, 135 k-points, 6 steps): 10 s on 16 vCPUs (AMD EPYC).", "r²SCAN single point with band energies (9 atoms, 200 k-points, bands at 282 k-points): 12 s on 16 vCPUs (AMD EPYC).", "Together these used 35 vCPU-minutes."]}}